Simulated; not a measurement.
{"formula": "Ta4GaC2S", "space_group": "P-6m2", "property": "optical response and colour of a metal", "method": {"name": "r²SCAN", "program": "dft", "known_error": "In our tests on 21 metals, its reflectance near 633 nm missed the measured one by 4 percentage points in the median, but by 19 to 28 in copper, TiN and AuAl₂, and in an earlier test by 38 in VN."}, "notes": ["The spectrum is that of independent particles, without local fields or spin–orbit coupling. The free electrons' damping isn't calculated, but taken as 0.1 eV. The transitions between bands are smeared by 0.1 eV, and their lifetimes, which would smooth peaks and dips, are left out.", "A reflectance is a flat surface's at normal incidence, and the colour is that of its mirror reflection in daylight. They and ε are means over polarisations. The film is free-standing and has that mean ε, and the sunlight is AM1.5G. The sphere is far smaller than the wavelength, and a value for a range is a mean over photon energy.", "The lowest plasmon is taken as the first energy at which ε₁ rises through zero with an ε₂ under 2, or under 5 if that zero is sharp. The strongest peak of energy loss can lie far higher. Over 8 eV ε₁ often grazes zero, so the plasmon can be many eV wide, and another zero could have counted. Its energy hasn't been tested against measurement."], "values": {"unscreened_plasma_energy_of_free_electrons_eV": 4.9, "least_unscreened_plasma_energy_over_polarisations_eV": 2.17, "polarisation_of_plasmon_and_onset": "across c", "lowest_plasmon_eV": 22.34, "interband_onset_eV": null, "reflectance_percent": {"450 nm": 47, "550 nm": 48, "633 nm": 62, "650 nm": 63}, "permittivity_at_633_nm": {"ε1": -7.6, "ε2": 18}, "interband_ε2": {"0.5 eV": 55, "0.75 eV": 68, "1 eV": 47, "1.25 eV": 38, "1.5 eV": 25, "2 eV": 16, "3 eV": 13, "5 eV": 10}, "plasmonic_quality_−ε1/ε2_at_633_nm": 0.43, "colour_CIELAB": {"L*": 77, "a*": 9, "b*": 5, "C*": 10}, "sunlight_absorbed_by_an_opaque_piece_percent": 38, "daylight_through_a_10_nm_film_percent": 31, "width_of_hyperbolic_range_eV": 0.12, "absorption_of_a_small_sphere_in_water_um2_per_um3": {"400 to 700 nm": 17, "700 to 1350 nm": 4.3}, "mean_interband_ε2_from_800_to_2500_nm": 48}, "structure": {"cell": {"a": 3.211, "c": 12.442}, "sites": [["Ta", "2g", 0, 0, 0.3552], ["Ta", "2h", "1/3", "2/3", 0.1698], ["Ga", "1a", 0, 0, 0], ["C", "2i", "2/3", "1/3", 0.2615], ["S", "1d", "1/3", "2/3", 0.5]], "relaxed_in": "r²SCAN", "starting_structure": "a calculated one from the Open Quantum Materials Database"}, "ground_state": {"method": "r²SCAN", "program": "dft", "energy_above_hull_meV_per_atom": 77, "magnetic_order": "none"}, "notes_on_the_results": {"notes": ["The free electrons' plasma energy is 4.90 eV (5.8 across c and 2.2 along c). The plasmon is given for light polarised across c, where the crystal conducts best. That polarisation's ε₁ first rises through zero at 2.25 eV, but with an ε₂ of 10 that is too damped to count as a plasmon. The lowest zero that is sharp, or has little loss, is the plasmon at 22.34 eV.", "Up to 8 eV, the mean ε₂ of the transitions between bands has a local peak of 67 at 0.7 eV. For light polarised across c, the ε₂ of the transitions between bands is already over 1 at 0.3 eV, the lowest energy that is looked at, so no onset is given. A clear window, in which it stays under 1 just above the plasmon, is looked for only where the plasmon lies under 5 eV.", "The absorption of a small sphere of it in water has no strong, clear peak between 0.5 and 5 eV, but rises to 40 μm² per μm³ by 5 eV. The sphere's plasmon needs ε₁ near −3.5 and a small ε₂.", "From 0.3 eV, the lowest energy that is looked at, to 0.42 eV the crystal is hyperbolic: ε₁ is negative for one polarisation and positive for another, and in both larger in size than ε₂. The loss matters least at 0.32 eV, where ε is −242 + 122i across c and 82 + 59i along c. Its upper end is set by the positive ε₁, and just beyond it ε is 86 + 89i along c."]}, "run_times": {"this_property": ["r²SCAN single point with independent-particle optics (8 atoms, 784 k-points, 96 bands, k·p interpolation between the k-points): 68 s on 4 vCPUs (AMD EPYC)."]}}